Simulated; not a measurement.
{"formula": "NdIrSi", "space_group": "P2_13", "property": "surface energy and work function", "of": {"face": "(1 0 0)", "termination": "Ir, with Nd at 0.35 Å beneath it as cut"}, "method": {"name": "r²SCAN on a slab", "program": "our DFT code", "known_error": "In our r²SCAN tests, work functions were 0.2 eV too low on average and up to 0.7 (37 faces of 16 crystals), and five elements' mean surface energies within 21% of measurement; compounds' are untested."}, "notes": ["The surface stress is rough: in our test on one face of a metal, it went from 0.8 to 1.9 N/m with the mesh and the thickness.", "The cut breaks 10.0 Nd–Ir (3.09 Å), 10.0 Nd–Nd (3.88 Å), 10.0 Nd–Si (3.14 to 3.23 Å) and 5.0 Ir–Si (2.32 Å) bonds per nm², for the two new faces together.", "The slab is bare and stoichiometric. A learned potential (PET-OMat) chose its cut and starting positions, from which r²SCAN relaxed it. A reconstruction may have been missed, and no other thickness was tried.", "The values leave out spin–orbit coupling.", "The remaining notes are on the crystal's structure and ground state.", "Nd is calculated as trivalent, with its 4f electrons held in the core, so their moment and levels are left out. Its PAW file is pslibrary's, regenerated with an added f projector that was set by agreement with VASP.", "The ground state's values with spin–orbit coupling are our DFT code's without it, plus the changes that VASP finds in r²SCAN, since our DFT code can't add it with our PAW files that hold 4f electrons in the core."], "caution": "The crystal's structure or ground state is in some doubt; see the notes after the results.", "values": {"surface_energy_J_per_m2": 1.79, "work_function_eV": 3.59, "tensile_surface_stress_averaged_over_directions_N_per_m": 0.7, "outer_atoms_move_out_from_slab_middle_A": {"Ir": -0.07}}, "structure": {"cell": {"a": 6.332}, "sites": [["Nd", "4a", 0.1235, 0.1235, 0.1235], ["Ir", "4a", 0.4312, 0.4312, 0.4312], ["Si", "4a", 0.8374, 0.8374, 0.8374]], "relaxed_in": "r²SCAN", "starting_structure": "a calculated one from the Materials Project", "slab": {"atoms": 24, "thickness_A": 12.7, "surface_cell": {"a": 6.33, "b": 6.33, "gamma": 90.0}}}, "ground_state": {"method": "r²SCAN", "program": "our DFT code", "energy_above_hull_meV_per_atom": 0, "magnetic_order_without_4f_moments": "none"}, "notes_on_the_results": {"notes": ["Another cut of this face gives 1.61 J/m².", "The remaining notes are on the crystal's structure and ground state.", "Learned potentials relaxed some other structures of this formula and put them higher, and DFT didn't calculate them, so one may still be lower."]}, "run_times": {"this_property": ["The learned potential PET-OMat, first guess at the structure, which DFT may not use (12 atoms): 11 s on 4 vCPUs (AMD EPYC).", "The learned potential PET-OMat, screening and relaxations of candidate slabs, 3 runs (at most 112 atoms): from 51 s (1 face) to 5.2 min (8 faces) on 16 vCPUs (AMD EPYC), summing to 7.7 min.", "Our DFT code, r²SCAN relaxation in a fixed cell, 6 runs (cell with vacuum): from 48 s (24 atoms, 36 k-points, 6 steps) to 3.0 min (36 atoms, 30 k-points, 10 steps) on 16 vCPUs (AMD EPYC), summing to 7.7 min.", "Our DFT code, r²SCAN single point, 9 runs: from 29 s (12 atoms, 945 k-points) to 87 s (36 atoms, 63 k-points, cell with vacuum) on 16 vCPUs, summing to 7.6 min.", "Together these used 6.2 vCPU-hours.", "These runs were for 6 cuts of its faces together."]}}